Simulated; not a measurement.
{"formula": "Mg2Pt3Zn2", "space_group": "C2/m", "property": "relaxed structure and formation energy", "method": {"name": "r²SCAN", "program": "our DFT code", "known_error": "On alloys and other crystals with few anions or none in our tests, it missed measured formation enthalpies by 0.05 eV per atom and volumes by 1.5% on average. Its competing phases and elements may have used any of our builds. Put on one zero, their energies agreed within 0.13 meV per atom in nine of ten, but about one magnetic run in fifty ended in another state."}, "notes": ["A learned potential took the relaxation's first steps, and DFT finished it. No distortion of lower symmetry was looked for, except any that an order of spins or orbitals brings, so the crystal may be unstable against one.", "The values with spin–orbit coupling rest on a further run, with no atom moved. All the others leave it out. In our tests on six compounds, our DFT code and VASP differed by 0.01 eV per atom on average in the coupling's effect on the formation energy.", "The hull is built from a list of measured and predicted phases of these elements, in the same method. Most of those were relaxed by a learned potential and then loosely by DFT, which in a few left the potential's cell as it was.", "In our tests the cohesive energies of 22 transition metals missed by 0.4 eV per atom on average, and a compound carries its elements' errors in proportion.", "The states at the Fermi level are averaged over about 0.1 eV.", "A label such as Pt1 counts that element's sites, in the structure's order.", "The formation energy is relative to hcp Mg, fcc Pt and hcp Zn.", "Our list of phases has no other structure of this formula, so none was compared."], "values": {"formation_energy_eV_per_atom": -0.663, "energy_above_hull_meV_per_atom": 78, "cohesive_energy_eV_per_atom": 4.01, "band_gap_eV": 0.0, "states_at_fermi_level_per_eV_per_atom": 0.3, "unenhanced_sommerfeld_coefficient_mJ_per_K2_per_mol_of_atoms": 0.7, "density_g_per_cm3": 11.17, "volume_Å3_per_atom": 16.24, "magnetic_order": "none", "formation_energy_with_spin_orbit_eV_per_atom": -0.628, "band_gap_with_spin_orbit_eV": 0.0, "states_at_fermi_level_with_spin_orbit_per_eV_per_atom": 0.28, "dimensions_of_bonding": 3, "is_polar": false, "nearest_neighbours_Å": {"Pt–Zn": 2.49, "Mg–Pt": 2.62}, "neighbours": {"Mg": "7 Pt (3 at 2.62, 1 at 2.74 and 3 at 2.75 Å) and 3 Zn at 2.98 Å", "Pt1": "2 Zn at 2.61 Å, 6 Mg at 2.75 Å and 6 Pt (2 at 3.04 and 4 at 3.06 Å)", "Pt2": "4 Zn (1 at 2.49, 1 at 2.69 and 2 at 2.71 Å), 4 Mg (3 at 2.62 and 1 at 2.74 Å) and 3 Pt (1 at 3.04 and 2 at 3.06 Å)", "Zn": "5 Pt at 2.49 to 2.71 Å, 3 Zn (2 at 2.93 and 1 at 3.12 Å) and 3 Mg at 2.98 Å"}, "shortest_distances_of_other_pairs_Å": {"Mg–Mg": 3.29}, "lowest_mixture_of_other_formulas": [{"formula": "MgPt", "space_group": "P4/mmm", "share_of_atoms": 0.571, "formation_energy_eV_per_atom": -0.912, "structure_is_by_analogy": true}, {"formula": "PtZn2", "space_group": "Cmcm", "share_of_atoms": 0.429, "formation_energy_eV_per_atom": -0.512, "structure_is_from": "Alexandria"}], "energy_above_that_mixture_meV_per_atom": 78}, "structure": {"cell": {"a": 7.605, "b": 4.405, "c": 7.302, "beta": 111.65}, "sites": [["Mg", "4i", 0.3891, 0, 0.1554], ["Pt", "2a", 0, 0, 0], ["Pt", "4i", 0.2441, 0, 0.7509], ["Zn", "4i", 0.1359, 0, 0.3842]], "relaxed_in": "r²SCAN", "before_relaxation": {"source": "a calculated one from the Alexandria database", "space_group": "C2/m", "cell": {"a": 7.653, "b": 4.452, "c": 7.385, "beta": 111.44}, "sites": [["Mg", "4i", 0.3892, 0, 0.1543], ["Pt", "2a", 0, 0, 0], ["Pt", "4i", 0.2433, 0, 0.7521], ["Zn", "4i", 0.1375, 0, 0.3849]]}}, "notes_on_the_results": {"notes": ["No lower state came from starting with parallel spins."]}, "run_times": {"relaxation_and_ground_state": ["The learned potential PET-MAD, first guess at the structure, which DFT may not use (7 atoms): 17 s on 4 vCPUs (AMD EPYC).", "Our DFT code, r²SCAN single point, 4 runs (7 atoms): from 10 s (288 k-points, light settings) to 24 s (288 k-points, spin-polarised, light settings) on 4 vCPUs (AMD EPYC), summing to 63 s.", "Our DFT code, r²SCAN relaxation, 2 runs (7 atoms, 8 steps): 15 s (375 k-points) and 24 s (726 k-points) on 16 vCPUs (AMD EPYC).", "Our DFT code, r²SCAN single point with band energies (7 atoms, 405 k-points, bands at 516 k-points): 13 s on 16 vCPUs (AMD EPYC).", "Our DFT code, r²SCAN single point with density of states (7 atoms, 196 k-points, 1,568-point k-mesh for the density of states): 7 s on 16 vCPUs (AMD EPYC).", "Our DFT code, r²SCAN+SOC single point with density of states (7 atoms, 196 k-points, 1,568-point k-mesh for the density of states): 21 s on 16 vCPUs (AMD EPYC).", "Together these used 27 vCPU-minutes."]}}